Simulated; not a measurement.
{"subject": "A step of wet etching: the Si–N bond of Si(OH)₃–NH₂, attacked in water by H₃O⁺ (hydrolysis), with 3 further water molecules", "context": "The cluster is a free molecule that stands for one site of silicon nitride, with no lattice to hold it. The etchant is met in acid baths. Clusters and etchants are crossed systematically, so this needn't be a workable etch, and one step's rate isn't a film's etch rate.", "cluster_smiles": "O[Si:1](O)(O)[NH2:2]", "etchant_smiles": "[OH3+:3]", "numbered_atoms": "1 is the centre, 2 leaves it, and 3 or an atom like it attacks. Protons on N, O, S and halogens are free to move, so the names are of the starting forms.", "total_charge": 1, "method": {"search": "A learned potential (OrbMol-v2), with a correction for the solvent that we fitted to DFT, searched at random for the complexes, intermediates and saddles, with protons passing directly or by way of the other molecules. It kept only paths on which the named etchant breaks the named bond, though a water may bind the centre too, and which leave the cluster's other bonds whole. So an attack by another of the molecules, on another bond or on a capping group may be faster. Most of that search ran on a quicker network that we taught to copy the potential, which then refined the lowest. All structures are closed shells, so no path by way of radicals, or of the solid's own electrons and holes, was searched.", "structures_and_vibrations": "B3LYP-D4 in PySCF, in a C-PCM continuum of water with SMD's radii (but at least 2 Å for metals), then converged the lowest candidates, followed each saddle downhill to both its ends by relaxations in short steps, and gave the vibrations, by differences of its forces. Its basis is def2-SVP on H to F, and def2-TZVP on heavier atoms without the main groups' f functions, with diffuse functions on N, chalcogens and halogens. Every structure, vibration and energy here is from DFT or beyond. ", "energies": "Final energies are single points by PySCF, in the def2-TZVPD basis with density fitting, in SMD's continuum of water at 25 °C, with SMD18's radii for Br and I and at least 2 Å for each metal. Elements past Kr have def2's scalar-relativistic core potentials, and there is no other relativity, no spin–orbit coupling and no counterpoise correction. The second continuum is C-PCM, with 1.2 times the van der Waals radii (1.32 Å for H, and at least 2.4 Å for metals) and no surface tensions. The values in a vacuum are on the same structures. There most ions with two or more negative charges don't bind their last electrons, which only the basis holds in. CCSD(T) is a composite estimate of its basis limit in a vacuum, with ωB97M-V's solvation energy added: Hartree–Fock in quadruple zeta, MP2's correlation extrapolated from triple and quadruple zeta (both by PySCF), and Psi4's DLPNO-CCSD(T) less its local MP2 in triple zeta, with its normal cut-offs, but for a tight one on pairs and looser ones on triples. The bases are jun-cc-pV(n+d)Z for H, B to F and Al to Cl, cc-pwCVnZ for the d block, and aug-cc-pwCVnZ less its highest diffuse shell for the heavier p block, with core potentials from Cu on. The d block's outer cores and the heavier p block's d shells are correlated, and other cores are frozen. On 14 small reactions of ours, the local approximation was 0.014 eV (0.6% of their mean size) from canonical CCSD(T) on average, and at most 0.04 eV (3%), and bound every complex a little too weakly.", "charges_and_bond_orders": "Charges, Wiberg's bond orders (both in intrinsic atomic orbitals) and frontier levels are ωB97M-V's in SMD. Atoms are numbered by their lines in that point's own structure, and angles are in degrees.", "free_energies": "A free energy adds to each method's energy the zero-point and thermal terms of a rigid rotor and harmonic oscillator, with Grimme's free-rotor entropy for soft modes, at 1 mol/L. Each state is the lowest arrangement that was found for it, with no symmetry number or entropy of conformers, so values are for one bond. Changes of conformer and of hydrogen bonds, the moves of protons away from an intermediate's centre or within the reactants' and products' complexes, and a metal's uptake of water are all taken to be fast.", "barriers_and_rates": "The barrier is the largest rise in free energy along the path, from the separate reactants, their complex, or any intermediate that is reached before that rise's top. B3LYP-D4, with estimated thermal terms, judges which minima off the path are so reached. But where such a minimum seemed deep enough to raise the barrier, and its way in lay within about 30 kJ/mol of that top, ωB97M-V at 25 °C settles it for all methods. Every method's barrier is along the path that is lowest by ωB97M-V, which needn't be its own lowest. Rates are Eyring's, with no tunnelling or recrossing. The continuum is that of pure water at 25 °C at every temperature, which is a rough stand-in for a hot or concentrated bath, and its own entropy is counted in the energy. Bringing molecules together costs a gas's entropy here, so a barrier from the separate reactants probably grows too fast with temperature, by roughly 15 kJ/mol in 100 K, and these rates give no reliable activation energy."}, "known_errors": "These calculations missed their check against measurements, in every method. On 31 measured rates of molecules in water, ωB97M-V's barriers are 13 kJ/mol (17%) off on average, which is over a hundredfold in rate. It orders 49 of 53 clearly different pairs of molecules' rates rightly, but its differences are about as far off as the measured ones are large. Against 19 etch rates of Si, Ge and their compounds, each taken as one site's barrier, it's 27 kJ/mol (30%) off, and orders only 16 of 21 clear pairs rightly, so it doesn't predict selectivities. Its 22 activation energies are 30 kJ/mol (51%) too low on average. No molecule tested an oxidation, fluoride's attack on Si, or any bond of Si or Ge but Si–O, and nothing tested HfO₂, ZrO₂, a low-k film or any III–V compound but AlN. For Si–N bonds, ωB97M-V's barriers are 38 kJ/mol (40%) too low on average against six etch rates of silicon nitride, and they wrongly make it faster than silica in dilute HF. Water's own path also runs in such a bath, so a barrier above water's doesn't mean that this etchant slows the step. In our own tests, three new searches in place of the one, with an earlier and less thorough way of following them up, moved 102 barriers by 4 kJ/mol (6%) on average, 13 of them by over 10, and by at most 26. Converging and vibrating the structures again in a triple-zeta basis on every atom moved 21 smaller cases' barriers by 1.2 kJ/mol (1.4%) on average, and by at most 4. The forces leave out the grid's response. Adding it, on a finer grid, moved 34 structures' free energies by 0.3 kJ/mol on average (0.4% of a typical barrier), and by at most 3.", "separate_reactants": {"about": "The zero of every level is the cluster alone at 1 mol/L, and the etchant together with its waters at 1 mol/L, each in the continuum.", "cluster": {"centre": "Si2", "centre's_charge": 1.91, "centre's_neighbours": [{"atoms": "Si2–N1", "group": "NH₂, which leaves", "length_ang": 1.694, "bond_order": 0.83, "charge": -1.07, "hydrogen_bonds_accepted": 0}, {"atoms": "Si2–O3", "group": "OH", "length_ang": 1.649, "bond_order": 0.73, "charge": -0.92, "hydrogen_bonds_accepted": 0, "angle_from_the_leaving_atom": 118}, {"atoms": "Si2–O4", "group": "OH", "length_ang": 1.646, "bond_order": 0.74, "charge": -0.92, "hydrogen_bonds_accepted": 0, "angle_from_the_leaving_atom": 104}, {"atoms": "Si2–O5", "group": "OH", "length_ang": 1.644, "bond_order": 0.73, "charge": -0.92, "hydrogen_bonds_accepted": 0, "angle_from_the_leaving_atom": 111}], "highest_filled_eV": -10.012, "lowest_empty_eV": 0.642}, "etchant_with_its_waters": {"molecules": "H₃O⁺ + 3 H₂O", "highest_filled_eV": -12.24, "imaginary_modes_counted_as_real_per_cm": ["30i"]}}, "mechanism": "associative: the centre takes a new group, and the bond breaks afterwards", "lowest_path_found": [{"point": "the reactants' complex", "molecules": "SiH₆NO₃⁺ + 4 H₂O", "free_energy_at_25_C_kJ_per_mol": {"ωB97M-V": -8.0, "PBE0-D3(BJ)": -14.4, "r²SCAN-D4": -14.9, "LC-ωPBE-D3(BJ)": -5.8, "CCSD(T)": -9.5, "ωB97M-V in C-PCM": -16.8}, "energy_without_thermal_terms_by_ωB97M-V_kJ_per_mol": -83.9, "centre": "Si2", "centre's_charge": 1.96, "centre's_neighbours": [{"atoms": "Si2–N5", "group": "NH₃, which leaves", "length_ang": 1.836, "bond_order": 0.53, "charge": -0.81, "hydrogen_bonds_accepted": 0}, {"atoms": "Si2–O1", "group": "OH", "length_ang": 1.619, "bond_order": 0.79, "charge": -0.9, "hydrogen_bonds_accepted": 0, "angle_from_the_leaving_atom": 107}, {"atoms": "Si2–O3", "group": "OH", "length_ang": 1.605, "bond_order": 0.83, "charge": -0.94, "hydrogen_bonds_accepted": 0, "angle_from_the_leaving_atom": 105}, {"atoms": "Si2–O4", "group": "OH", "length_ang": 1.609, "bond_order": 0.82, "charge": -0.93, "hydrogen_bonds_accepted": 0, "angle_from_the_leaving_atom": 105}]}, {"point": "saddle 1", "what": "Between the two ends of its descents, Si2–O8 forms.", "unstable_mode_per_cm": "133i", "that_mode_mostly_changes": ["Si2–O8"], "free_energy_at_25_C_kJ_per_mol": {"ωB97M-V": -1.6, "PBE0-D3(BJ)": 1.8, "r²SCAN-D4": -3.2, "LC-ωPBE-D3(BJ)": 4.7, "CCSD(T)": -0.8, "ωB97M-V in C-PCM": -12.8}, "energy_without_thermal_terms_by_ωB97M-V_kJ_per_mol": -81.5, "centre": "Si2", "centre's_charge": 1.89, "centre's_neighbours": [{"atoms": "Si2–N5", "group": "NH₃, which leaves", "length_ang": 1.868, "bond_order": 0.51, "charge": -0.78, "hydrogen_bonds_accepted": 0}, {"atoms": "Si2–O1", "group": "OH", "length_ang": 1.625, "bond_order": 0.79, "charge": -0.93, "hydrogen_bonds_accepted": 0, "angle_from_the_leaving_atom": 96}, {"atoms": "Si2–O3", "group": "OH", "length_ang": 1.624, "bond_order": 0.79, "charge": -0.93, "hydrogen_bonds_accepted": 0, "angle_from_the_leaving_atom": 95}, {"atoms": "Si2–O4", "group": "OH", "length_ang": 1.638, "bond_order": 0.75, "charge": -0.91, "hydrogen_bonds_accepted": 0, "angle_from_the_leaving_atom": 94}, {"atoms": "Si2–O8", "group": "OH₂", "length_ang": 2.343, "bond_order": 0.21, "charge": -0.74, "hydrogen_bonds_accepted": 0, "angle_from_the_leaving_atom": 176}]}, {"point": "intermediate 1", "what": "an adduct", "molecules": "SiH₈NO₄⁺ + 3 H₂O", "free_energy_at_25_C_kJ_per_mol": {"ωB97M-V": -12.7, "PBE0-D3(BJ)": -9.9, "r²SCAN-D4": -16.2, "LC-ωPBE-D3(BJ)": -9.6, "CCSD(T)": -13.9, "ωB97M-V in C-PCM": -15.3}, "energy_without_thermal_terms_by_ωB97M-V_kJ_per_mol": -97.2, "centre": "Si2", "centre's_charge": 1.88, "centre's_neighbours": [{"atoms": "Si2–N5", "group": "NH₃, which leaves", "length_ang": 1.921, "bond_order": 0.46, "charge": -0.77, "hydrogen_bonds_accepted": 0}, {"atoms": "Si2–O1", "group": "OH", "length_ang": 1.646, "bond_order": 0.75, "charge": -0.93, "hydrogen_bonds_accepted": 0, "angle_from_the_leaving_atom": 89}, {"atoms": "Si2–O3", "group": "OH", "length_ang": 1.656, "bond_order": 0.72, "charge": -0.92, "hydrogen_bonds_accepted": 0, "angle_from_the_leaving_atom": 89}, {"atoms": "Si2–O4", "group": "OH", "length_ang": 1.657, "bond_order": 0.72, "charge": -0.92, "hydrogen_bonds_accepted": 0, "angle_from_the_leaving_atom": 89}, {"atoms": "Si2–O8", "group": "OH₂", "length_ang": 1.908, "bond_order": 0.41, "charge": -0.71, "hydrogen_bonds_accepted": 0, "angle_from_the_leaving_atom": 177}]}, {"point": "saddle 2", "what": "Between the two ends of its descents, H21 moves from O8 to O7.", "unstable_mode_per_cm": "437i", "that_mode_mostly_changes": ["O8–H21", "O7–H21"], "free_energy_at_25_C_kJ_per_mol": {"ωB97M-V": -3.0, "PBE0-D3(BJ)": -8.0, "r²SCAN-D4": -14.8, "LC-ωPBE-D3(BJ)": -6.5, "CCSD(T)": -0.5, "ωB97M-V in C-PCM": -5.6}, "energy_without_thermal_terms_by_ωB97M-V_kJ_per_mol": -79.2, "note": "By ωB97M-V, with the thermal terms, it lies under a neighbouring minimum, and so is no barrier from that side.", "centre": "Si2", "centre's_charge": 1.87, "centre's_neighbours": [{"atoms": "Si2–N5", "group": "NH₃, which leaves", "length_ang": 1.942, "bond_order": 0.44, "charge": -0.76, "hydrogen_bonds_accepted": 0}, {"atoms": "Si2–O1", "group": "OH", "length_ang": 1.665, "bond_order": 0.72, "charge": -0.92, "hydrogen_bonds_accepted": 0, "angle_from_the_leaving_atom": 87}, {"atoms": "Si2–O3", "group": "OH", "length_ang": 1.661, "bond_order": 0.73, "charge": -0.92, "hydrogen_bonds_accepted": 0, "angle_from_the_leaving_atom": 87}, {"atoms": "Si2–O4", "group": "OH", "length_ang": 1.674, "bond_order": 0.68, "charge": -0.89, "hydrogen_bonds_accepted": 1, "angle_from_the_leaving_atom": 87}, {"atoms": "Si2–O8", "group": "OH", "length_ang": 1.811, "bond_order": 0.51, "charge": -0.79, "hydrogen_bonds_accepted": 1, "angle_from_the_leaving_atom": 178}], "other_changing_bonds": [{"atoms": "O7–H21", "length_ang": 1.166, "bond_order": 0.46}, {"atoms": "O8–H21", "length_ang": 1.251, "bond_order": 0.38}]}, {"point": "intermediate 2", "what": "an adduct", "molecules": "SiH₇NO₄ + H₃O⁺ + 2 H₂O", "free_energy_at_25_C_kJ_per_mol": {"ωB97M-V": 2.7, "PBE0-D3(BJ)": 0.0, "r²SCAN-D4": -7.2, "LC-ωPBE-D3(BJ)": 3.5, "CCSD(T)": 3.4, "ωB97M-V in C-PCM": 2.0}, "energy_without_thermal_terms_by_ωB97M-V_kJ_per_mol": -81.5, "centre": "Si2", "centre's_charge": 1.87, "centre's_neighbours": [{"atoms": "Si2–N5", "group": "NH₃, which leaves", "length_ang": 1.984, "bond_order": 0.42, "charge": -0.77, "hydrogen_bonds_accepted": 0}, {"atoms": "Si2–O1", "group": "OH", "length_ang": 1.671, "bond_order": 0.71, "charge": -0.92, "hydrogen_bonds_accepted": 0, "angle_from_the_leaving_atom": 85}, {"atoms": "Si2–O3", "group": "OH", "length_ang": 1.685, "bond_order": 0.67, "charge": -0.89, "hydrogen_bonds_accepted": 1, "angle_from_the_leaving_atom": 90}, {"atoms": "Si2–O4", "group": "OH", "length_ang": 1.658, "bond_order": 0.72, "charge": -0.93, "hydrogen_bonds_accepted": 0, "angle_from_the_leaving_atom": 86}, {"atoms": "Si2–O9", "group": "OH", "length_ang": 1.771, "bond_order": 0.55, "charge": -0.84, "hydrogen_bonds_accepted": 1, "angle_from_the_leaving_atom": 178}]}, {"point": "saddle 3", "what": "Between the two ends of its descents, Si2–N5 breaks.", "unstable_mode_per_cm": "121i", "that_mode_mostly_changes": ["Si2–N5"], "free_energy_at_25_C_kJ_per_mol": {"ωB97M-V": 16.2, "PBE0-D3(BJ)": 14.7, "r²SCAN-D4": 7.6, "LC-ωPBE-D3(BJ)": 21.4, "CCSD(T)": 18.8, "ωB97M-V in C-PCM": 12.4}, "energy_without_thermal_terms_by_ωB97M-V_kJ_per_mol": -63.4, "centre": "Si2", "centre's_charge": 1.91, "centre's_neighbours": [{"atoms": "Si2–N5", "group": "NH₃, which leaves", "length_ang": 2.513, "bond_order": 0.2, "charge": -0.83, "hydrogen_bonds_accepted": 0}, {"atoms": "Si2–O1", "group": "OH", "length_ang": 1.652, "bond_order": 0.72, "charge": -0.88, "hydrogen_bonds_accepted": 1, "angle_from_the_leaving_atom": 82}, {"atoms": "Si2–O3", "group": "OH", "length_ang": 1.64, "bond_order": 0.76, "charge": -0.9, "hydrogen_bonds_accepted": 0, "angle_from_the_leaving_atom": 82}, {"atoms": "Si2–O4", "group": "OH", "length_ang": 1.686, "bond_order": 0.64, "charge": -0.87, "hydrogen_bonds_accepted": 1, "angle_from_the_leaving_atom": 177}, {"atoms": "Si2–O9", "group": "OH", "length_ang": 1.655, "bond_order": 0.71, "charge": -0.88, "hydrogen_bonds_accepted": 1, "angle_from_the_leaving_atom": 82}]}, {"point": "the products' complex", "molecules": "SiH₄O₄ + NH₄⁺ + 3 H₂O", "free_energy_at_25_C_kJ_per_mol": {"ωB97M-V": -70.5, "PBE0-D3(BJ)": -72.9, "r²SCAN-D4": -74.8, "LC-ωPBE-D3(BJ)": -66.6, "CCSD(T)": -72.9, "ωB97M-V in C-PCM": -82.2}, "energy_without_thermal_terms_by_ωB97M-V_kJ_per_mol": -145.3, "centre": "Si2", "centre's_charge": 1.95, "centre's_neighbours": [{"atoms": "Si2–N5", "group": "NH₄, which leaves", "length_ang": 3.85, "bond_order": 0, "charge": -0.61, "hydrogen_bonds_accepted": 0}, {"atoms": "Si2–O1", "group": "OH", "length_ang": 1.656, "bond_order": 0.7, "charge": -0.9, "hydrogen_bonds_accepted": 1}, {"atoms": "Si2–O3", "group": "OH", "length_ang": 1.628, "bond_order": 0.77, "charge": -0.94, "hydrogen_bonds_accepted": 0}, {"atoms": "Si2–O4", "group": "OH", "length_ang": 1.633, "bond_order": 0.76, "charge": -0.91, "hydrogen_bonds_accepted": 0}, {"atoms": "Si2–O6", "group": "OH", "length_ang": 1.627, "bond_order": 0.77, "charge": -0.94, "hydrogen_bonds_accepted": 0}]}], "barrier": {"at_25_C_kJ_per_mol": {"ωB97M-V": 29.0, "PBE0-D3(BJ)": 29.0, "r²SCAN-D4": 23.7, "LC-ωPBE-D3(BJ)": 31.0, "CCSD(T)": 32.7, "ωB97M-V in C-PCM": 29.2}, "range_over_the_methods_kJ_per_mol": 9.0, "that_range_as_percent_of_ωB97M-V's_barrier": 31, "by_ωB97M-V_it_runs": "from intermediate 1 to saddle 3", "its_parts_by_ωB97M-V_kJ_per_mol": {"energy_in_a_vacuum": 29.0, "the_continuum": 4.8, "zero_point_energy": -6.4, "thermal_enthalpy": -2.2, "minus_T_times_entropy": 3.7}, "the_same_rise_by_the_structures'_B3LYP-D4_kJ_per_mol": 20.5}, "rates": [{"celsius": 25, "barrier_by_ωB97M-V_kJ_per_mol": 29.0, "log10_of_the_rate_per_second_with_1_mol_per_L_of_etchant": {"ωB97M-V": 7.7, "PBE0-D3(BJ)": 7.7, "r²SCAN-D4": 8.6, "LC-ωPBE-D3(BJ)": 7.4, "CCSD(T)": 7.1, "ωB97M-V in C-PCM": 7.7}, "log10_of_the_dilute_rate_constant_from_the_separate_reactants_by_ωB97M-V_L_per_mol_s": 9.9}, {"celsius": 80, "barrier_by_ωB97M-V_kJ_per_mol": 29.7, "log10_of_the_rate_per_second_with_1_mol_per_L_of_etchant": {"ωB97M-V": 8.5, "PBE0-D3(BJ)": 8.4, "r²SCAN-D4": 9.2, "LC-ωPBE-D3(BJ)": 8.0, "CCSD(T)": 7.9, "ωB97M-V in C-PCM": 8.4}}, {"celsius": 160, "barrier_by_ωB97M-V_kJ_per_mol": 45.2, "log10_of_the_rate_per_second_with_1_mol_per_L_of_etchant": {"ωB97M-V": 7.5, "PBE0-D3(BJ)": 7.7, "r²SCAN-D4": 8.6, "LC-ωPBE-D3(BJ)": 6.9, "CCSD(T)": 7.2, "ωB97M-V in C-PCM": 8.0}}], "another_path": {"mechanism": "associative: the centre takes a new group, and the bond breaks afterwards", "points": ["the reactants' complex", "saddle 1", "intermediate 1", {"point": "saddle 4", "what": "Between the two ends of its descents, Si2–N5 breaks and H19 moves from O7 to O9.", "unstable_mode_per_cm": "184i", "that_mode_mostly_changes": ["Si2–N5"], "free_energy_at_25_C_kJ_per_mol": {"ωB97M-V": 17.2, "PBE0-D3(BJ)": 15.5, "r²SCAN-D4": 7.9, "LC-ωPBE-D3(BJ)": 19.8, "CCSD(T)": 20.2, "ωB97M-V in C-PCM": 14.4}, "energy_without_thermal_terms_by_ωB97M-V_kJ_per_mol": -49.3, "centre": "Si2", "centre's_charge": 1.9, "centre's_neighbours": [{"atoms": "Si2–N5", "group": "NH₃, which leaves", "length_ang": 2.441, "bond_order": 0.23, "charge": -0.82, "hydrogen_bonds_accepted": 0}, {"atoms": "Si2–O1", "group": "OH", "length_ang": 1.658, "bond_order": 0.71, "charge": -0.87, "hydrogen_bonds_accepted": 1, "angle_from_the_leaving_atom": 83}, {"atoms": "Si2–O3", "group": "OH", "length_ang": 1.648, "bond_order": 0.74, "charge": -0.91, "hydrogen_bonds_accepted": 0, "angle_from_the_leaving_atom": 83}, {"atoms": "Si2–O4", "group": "OH", "length_ang": 1.646, "bond_order": 0.75, "charge": -0.91, "hydrogen_bonds_accepted": 0, "angle_from_the_leaving_atom": 83}, {"atoms": "Si2–O7", "group": "OH", "length_ang": 1.691, "bond_order": 0.62, "charge": -0.85, "hydrogen_bonds_accepted": 1, "angle_from_the_leaving_atom": 178}], "other_changing_bonds": [{"atoms": "O7–H19", "length_ang": 1.363, "bond_order": 0.28}, {"atoms": "O9–H19", "length_ang": 1.091, "bond_order": 0.55}]}, "the products' complex"], "barrier_at_25_C_kJ_per_mol": {"ωB97M-V": 30.0, "PBE0-D3(BJ)": 29.8, "r²SCAN-D4": 24.0, "LC-ωPBE-D3(BJ)": 29.4, "CCSD(T)": 34.1, "ωB97M-V in C-PCM": 31.2}}, "net_reaction": {"about": "That bond's reaction with the neutral reagent, between separate molecules in the continuum with no explicit water, each at 1 mol/L but for water, which is pure. Against eight measured equilibria, ωB97M-V's net reactions are 28 kJ/mol (109%) too favourable for the four in which HF replaces a borate's OH, and 6 (47%) off on average for the rest.", "smiles": "N[Si](O)(O)O + O >> N + O[Si](O)(O)O", "free_energy_at_25_C_kJ_per_mol": {"ωB97M-V": -44.4, "PBE0-D3(BJ)": -42.2, "r²SCAN-D4": -47.3, "LC-ωPBE-D3(BJ)": -41.1, "CCSD(T)": -44.9, "ωB97M-V in C-PCM": -50.0}, "energy_without_thermal_terms_by_ωB97M-V_kJ_per_mol": -36.4}, "starts_in_the_search": 10898, "series": ["Si–NH₂, with NH₂ or OH on the centre, in which what changes is the number of OH groups on the centre", "Si(OH)₃ bound to N, in which what changes is the group that leaves", "M(OH)₃–NH₂, in which what changes is the element M", "Si(OH)₃–NH₂ with each etchant"], "structures_ang": {"the separate cluster": ["N -0.417 1.092 0.897", "Si 0.075 -0.104 -0.197", "O 1.586 -0.743 -0.027", "O -1.065 -1.280 -0.042", "O 0.206 0.508 -1.717", "H -0.840 0.843 1.788", "H 0.068 1.985 0.951", "H 1.810 -1.150 0.822", "H -0.874 -2.156 -0.409", "H -0.549 1.004 -2.066"], "the reactants' complex": ["O -1.227 3.153 1.372", "Si -0.738 1.759 0.711", "O 0.381 2.105 -0.386", "O -0.405 0.654 1.833", "N -2.155 1.073 -0.233", "O 2.895 -1.297 -0.067", "O 0.434 -1.741 1.058", "O -1.042 -1.324 -1.221", "O 1.268 0.131 -1.852", "H -1.749 3.157 2.189", "H 0.764 1.370 -0.969", "H -0.078 -0.261 1.590", "H -2.467 1.698 -0.988", "H -1.889 0.159 -0.678", "H 3.526 -0.783 0.462", "H -2.978 0.887 0.356", "H 3.405 -2.048 -0.411", "H 0.417 -2.464 1.705", "H 1.365 -1.675 0.734", "H -1.510 -2.057 -1.648", "H -0.613 -1.696 -0.415", "H 1.919 -0.350 -1.295", "H 0.475 -0.449 -1.846"], "saddle 1": ["O -0.353 -0.657 -1.656", "Si -1.110 0.658 -1.077", "O -1.615 0.671 0.467", "O -0.988 2.074 -1.892", "N -2.779 0.244 -1.807", "O 1.616 -1.764 2.077", "O 0.335 0.671 2.332", "O 0.979 1.329 -0.256", "O 2.068 -1.174 -0.585", "H 0.538 -0.925 -1.320", "H -0.971 0.673 1.219", "H -0.176 2.580 -1.736", "H -3.148 -0.642 -1.442", "H -3.486 0.961 -1.604", "H 1.055 -2.542 2.232", "H 2.398 -1.907 2.634", "H -2.747 0.148 -2.830", "H 0.940 1.358 0.724", "H 0.778 -0.209 2.388", "H 1.634 0.621 -0.442", "H 0.254 1.007 3.237", "H 1.996 -1.499 0.344", "H 2.780 -1.677 -1.007"], "intermediate 1": ["O -1.192 -0.615 -0.642", "Si -0.637 0.916 -0.883", "O -1.334 2.179 -0.069", "O 0.547 1.193 -2.008", "N -1.949 1.144 -2.268", "O 0.041 -2.255 1.224", "O -0.290 -0.009 2.767", "O 0.690 0.772 0.481", "O 2.419 -1.233 0.167", "H -0.772 -1.199 0.030", "H -0.898 2.499 0.734", "H 1.462 1.259 -1.701", "H -2.904 1.029 -1.912", "H -1.905 2.072 -2.701", "H -0.130 -3.208 1.252", "H 0.965 -2.146 0.912", "H -1.834 0.459 -3.022", "H 0.337 0.575 1.411", "H -0.235 -0.948 2.479", "H 1.400 0.084 0.324", "H 0.303 0.066 3.531", "H 3.264 -1.170 0.641", "H 2.653 -1.466 -0.746"], "saddle 2": ["O -1.758 0.131 -0.335", "Si -0.565 -0.885 -0.897", "O -0.849 -1.837 -2.229", "O 0.803 -1.119 0.040", "N -1.404 -2.280 0.163", "O 0.514 -0.136 2.619", "O 1.368 2.267 -0.754", "O 0.285 0.402 -1.846", "O 0.609 2.411 1.696", "H -1.698 1.054 -0.619", "H -0.481 -1.531 -3.071", "H 1.606 -0.664 -0.255", "H -2.372 -2.449 -0.126", "H -1.432 -2.046 1.160", "H 1.260 -0.380 3.188", "H 0.675 -0.596 1.764", "H -0.911 -3.174 0.083", "H 2.330 2.130 -0.754", "H 1.067 2.320 0.227", "H -0.169 0.742 -2.634", "H 0.851 1.364 -1.280", "H 0.558 1.499 2.090", "H -0.287 2.776 1.766"], "intermediate 2": ["O -2.723 0.709 0.611", "Si -1.155 0.134 0.571", "O -0.018 0.822 1.607", "O -0.741 -1.253 -0.239", "N -1.758 -1.079 2.021", "O 1.637 0.878 -1.679", "O 2.605 0.789 0.705", "O 0.998 -1.516 -2.533", "O -0.653 1.186 -0.762", "H -2.940 1.363 -0.070", "H -0.022 0.560 2.539", "H -0.266 -1.197 -1.090", "H -2.143 -0.584 2.832", "H -1.010 -1.689 2.367", "H -2.501 -1.697 1.682", "H 1.571 -0.050 -2.062", "H 2.168 0.825 -0.807", "H 3.081 1.590 0.975", "H 1.714 0.852 1.129", "H 0.711 -1.563 -3.459", "H 1.582 -2.281 -2.405", "H -0.784 2.134 -0.604", "H 0.647 1.065 -1.331"], "saddle 3": ["O 0.933 1.077 0.452", "Si -0.364 0.246 1.049", "O -1.014 0.668 2.494", "O -1.499 0.965 0.031", "N 1.411 -0.755 2.521", "O 1.254 1.612 -2.261", "O -0.753 -1.865 -2.161", "O -1.096 0.644 -2.508", "O -0.526 -1.327 0.561", "H 1.807 0.878 0.816", "H -0.607 0.344 3.309", "H -2.430 0.861 0.281", "H 2.152 -1.228 1.995", "H 1.875 -0.048 3.098", "H 1.235 1.529 -1.278", "H 1.327 2.562 -2.443", "H 1.038 -1.452 3.173", "H -1.530 -2.414 -2.354", "H -0.977 -0.379 -2.508", "H -0.152 1.054 -2.557", "H -1.371 0.838 -1.546", "H -0.006 -2.007 1.012", "H -0.706 -1.804 -1.177"], "the products' complex": ["O 0.715 1.537 -1.307", "Si 0.745 2.159 0.227", "O -0.817 2.315 0.658", "O 1.491 3.611 0.278", "N -1.088 -0.698 -1.590", "O 1.620 1.223 1.230", "O 0.495 -1.221 1.607", "O -1.956 -0.110 1.085", "O 0.751 -2.714 -0.698", "H 1.563 1.332 -1.732", "H -1.330 1.487 0.842", "H 1.189 4.314 -0.317", "H -1.682 -0.555 -0.751", "H -1.666 -0.840 -2.424", "H -0.477 -1.522 -1.421", "H 0.645 -1.824 0.839", "H 1.283 0.306 1.402", "H -1.184 -0.604 1.453", "H 0.753 -1.722 2.396", "H -0.485 0.139 -1.700", "H -2.697 -0.256 1.692", "H 1.631 -2.706 -1.110", "H 0.498 -3.650 -0.662"], "saddle 4": ["O -1.040 -1.111 -0.220", "Si 0.442 -0.516 0.223", "O 0.545 0.301 1.651", "O 1.806 -1.204 -0.390", "N 0.450 -2.482 1.670", "O -3.230 0.394 -0.938", "O 0.398 0.816 -0.818", "O 2.640 2.207 -1.249", "O -1.536 2.236 -1.328", "H -1.350 -1.921 0.207", "H 0.599 -0.202 2.474", "H 2.188 -1.972 0.056", "H -0.337 -2.502 2.326", "H 0.405 -3.358 1.141", "H -3.819 0.517 -0.176", "H -2.529 -0.233 -0.634", "H 1.298 -2.539 2.242", "H 1.251 1.307 -0.967", "H -0.656 1.638 -1.085", "H 3.229 1.772 -1.887", "H 3.179 2.300 -0.447", "H -1.603 2.961 -0.682", "H -2.330 1.591 -1.167"]}, "run_times": ["search by a learned potential (OrbMol-v2) plus a model of solvation, 2 runs (13 to 23 atoms): 310 to 1,291 s each on 16 vCPUs (AMD EPYC).", "convergence of saddles, with the descents to their ends, by B3LYP-D4 in C-PCM water, in PySCF, 4 runs (23 atoms): 323 to 526 s each on 8 vCPUs (AMD EPYC, Intel Xeon).", "relaxation of the lowest candidates by B3LYP-D4 in C-PCM water, in PySCF, 4 runs (23 atoms): 249 to 286 s each on 8 vCPUs (AMD EPYC, Intel Xeon).", "vibrations by B3LYP-D4 in C-PCM water, in PySCF, 8 runs (23 atoms): 320 to 825 s each on 16 vCPUs (AMD EPYC).", "search by a learned potential (OrbMol-v2) plus a model of solvation, 4 runs (3 to 10 atoms): 10 to 237 s each on 4 vCPUs (AMD EPYC).", "relaxation of the lowest candidates by B3LYP-D4 in C-PCM water, in PySCF, 5 runs (3 to 13 atoms): 17 to 107 s each on 4 vCPUs (AMD EPYC, Intel Xeon).", "vibrations by B3LYP-D4 in C-PCM water, in PySCF, 5 runs (3 to 13 atoms): 7 to 149 s each on 4 vCPUs (AMD EPYC, Intel Xeon).", "def2-TZVPD single points in PySCF, in four functionals in SMD water, and in ωB97M-V also in C-PCM and a vacuum, 13 runs (3 to 23 atoms): 14 to 625 s each on 4 vCPUs (AMD EPYC, Intel Xeon)."]}